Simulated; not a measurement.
{"formula": "Li5NbO5", "space_group": "C2/m", "property": "band gap under pressure", "method": {"name": "r²SCAN, from cells of slightly less and more volume with the shape and atoms relaxed, at 0 K", "program": "dft", "known_error": "In our tests of r²SCAN on nine mostly stiff crystals without moments, the gap's dE/d ln V was on average 1.0 eV from the measured one and its dE/dP 7 meV per GPa, though a soft crystal's error per GPa can be many times that."}, "notes": ["The remaining notes are on the crystal's structure and ground state.", "In a wide-gap oxide of Ti, V, Nb, Ta, Mo or W, the gap in r²SCAN is typically 0 to 15% below the measured edge of absorption, by our tests."], "caution": "Some of these results are doubtful; see the notes after them.", "values": {"gap_slope_with_pressure_meV_per_GPa": 11.3, "gap_slope_with_log_volume_eV": -1.19, "least_direct_gap_slope_with_log_volume_eV": 0.51, "hydrostatic_bulk_modulus_GPa": 105}, "structure": {"cell": {"a": 9.673, "b": 4.01, "c": 5.788, "beta": 108.77}, "sites": [["Li", "2a", 0, 0, 0], ["Li", "4i", 0.2875, 0, 0.1555], ["Li", "4i", 0.3091, 0, 0.6384], ["Nb", "2c", 0, 0, 0.5], ["O", "2d", 0, 0.5, 0.5], ["O", "4i", 0.1462, 0, 0.3263], ["O", "4i", 0.1576, 0, 0.8179]], "relaxed_in": "r²SCAN", "starting_structure": "a calculated one from the Materials Project"}, "ground_state": {"method": "r²SCAN", "program": "dft", "energy_above_hull_meV_per_atom": 10, "band_gap_eV": 3.59, "magnetic_order": "none"}, "notes_on_the_results": {"notes": ["With 2% less and more volume (steps of 0.02 in ln V), and the shape and atoms relaxed, the pressure changes by +2.18 and −2.02 GPa, which is a bulk modulus of 105 GPa. Each 1% of volume changes a by 0.45%, b by 0.19% and c by 0.36%, and the angles too.", "The r²SCAN gap changes by +23 meV when squeezed and by −24 meV when stretched, so dE/d ln V is −1.19 eV and dE/dP is 11.3 meV per GPa.", "The least direct gap changes by −12 meV when squeezed and by +9 meV when stretched, so its dE/d ln V is 0.51 eV and its dE/dP is −4.9 meV per GPa.", "A slope of under 1 eV in the volume is within the method's error, so even its sign is unsure.", "The remaining notes are on the crystal's structure and ground state.", "Learned potentials relaxed some other structures of this formula and put them higher, and DFT didn't calculate them, so one may still be lower."]}, "run_times": {"this_property": ["r²SCAN relaxation in a fixed cell, 7 runs (11 atoms, 392 k-points): from 7 s (2 steps) to 12 s (4 steps) on 16 vCPUs (AMD EPYC), summing to 66 s.", "r²SCAN single point with band energies, 3 runs (11 atoms, 100 k-points, bands at 88 k-points): 8 to 9 s each on 4 vCPUs (AMD EPYC), summing to 26 s.", "Together these used 19 vCPU-minutes."]}}